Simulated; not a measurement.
{"formula": "Y5Ir4Si10", "space_group": "P4/mbm", "property": "electric field gradients and quadrupole couplings", "method": {"name": "r²SCAN", "program": "dft", "known_error": "These runs use's own PAW data, which differ from the ground state's."}, "notes": ["The gradients are for atoms at rest. Vzz is the tensor's principal value of largest size. A coupling is the size of eQVzz/h, for the isotope's tabulated quadrupole moment Q (Stone, IAEA, INDC(NDS)-0833, 2021). A site's number counts its element's sites in the structure's order.", "Spin–orbit coupling is left out, which can move the gradients at and beside Ir. In our tests it moved some heavy elements' by next to nothing, and Bi's in Bi₂Se₃ by over half."], "caution": "Some of these results are doubtful; see the notes after them.", "structure": {"cell": {"a": 12.61, "c": 4.264}, "sites": [["Y", "2a", 0, 0, 0], ["Y", "4h", 0.1144, 0.6144, 0.5], ["Y", "4h", 0.3248, 0.8248, 0.5], ["Ir", "8i", 0.02, 0.2442, 0], ["Si", "4g", 0.4333, 0.9333, 0], ["Si", "8i", 0.1637, 0.7986, 0], ["Si", "8j", 0.0021, 0.1576, 0.5]], "relaxed_in": "r²SCAN", "starting_structure": "a calculated one from the Materials Project"}, "values": {"sites": {"Y1": {"Vzz_1e21_V_per_m2": 6.83, "asymmetry": 0.0}, "Y2": {"Vzz_1e21_V_per_m2": -3.08, "asymmetry": 0.94}, "Y3": {"Vzz_1e21_V_per_m2": 4.68, "asymmetry": 0.23}, "Ir": {"Vzz_1e21_V_per_m2": -7.97, "asymmetry": 0.57, "Vzz_axis": "at right angles to c", "isotope": "191Ir", "quadrupole_coupling_size_MHz": 157, "highest_NQR_line_MHz": 82.8}, "Si1": {"Vzz_1e21_V_per_m2": -1.54, "asymmetry": 0.36}, "Si2": {"Vzz_1e21_V_per_m2": -4.65, "asymmetry": 0.14}, "Si3": {"Vzz_1e21_V_per_m2": 6.5, "asymmetry": 0.34}}}, "ground_state": {"method": "r²SCAN", "program": "dft", "energy_above_hull_meV_per_atom": 26, "magnetic_order": "none"}, "notes_on_the_results": {"notes": ["By Löwdin's projections in the DFT code, Ir's d orbitals hold 8.09 electrons, and dxy + dx²−y² − (dxz + dyz)/2 − dz² is −0.03, with z along the axis of Vzz. These counts move charge from anions to cations, so they compare only between sites with like neighbours, and to about 0.03 electron. A positive imbalance makes Vzz more positive, but uneven p orbitals, which aren't counted, often outweigh it.", "The gradient at Ir is less sure than the known error says.", "At Y1, Y2, Y3, Si1, Si2 and Si3, a coarser mesh of k-points may change the gradient by up to a quarter, or by 0.04 × 10²¹ V/m² where it is small.", "Where the asymmetry is near 1, Vzz's sign and axis say little."]}, "run_times": {"this_property": ["r²SCAN single point with electric field gradients (38 atoms, 144 k-points): 1.8 min on 4 vCPUs (Intel Xeon).", "r²SCAN single point with electric field gradients on a coarser k-mesh as a check (38 atoms, 80 k-points): 49 s on 4 vCPUs (Intel Xeon).", "r²SCAN single point (38 atoms, 126 k-points): 25 s on 16 vCPUs (AMD EPYC).", "Together these used 17 vCPU-minutes."]}}